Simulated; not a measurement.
{"formula": "Au2SbTe", "space_group": "R-3m", "property": "Bader charges", "method": {"name": "r²SCAN, with Bader's analysis of the density", "program": "our DFT code", "known_error": "In our tests on over 100 crystals, our DFT code's and VASP's mean charges of an element differed by 0.01 e in the median, and by about 0.3 e at most, in perchlorates, where our DFT code's match a calculation with all the electrons."}, "notes": ["A Bader charge is not an oxidation state: in a salt it's usually smaller, and in an alloy it also counts how the atoms share the space.", "Our own script averages the atoms' charges, and gives any maximum of the density on a bond between two like atoms of a non-metal or metalloid to those atoms.", "Electrons between the atoms, as in an electride, count as an atom's unless the density has a maximum there.", "The values leave out spin–orbit coupling."], "values": {"mean_charges_e": {"Au": -0.39, "Sb": 0.64, "Te": 0.14}, "mean_basin_volumes_Å3": {"Au": 23.2, "Sb": 22.2, "Te": 25.7}}, "structure": {"cell": {"a": 4.065, "c": 19.79}, "sites": [["Au", "6c", 0, 0, 0.2523], ["Sb", "3a", 0, 0, 0], ["Te", "3b", 0, 0, 0.5]], "relaxed_in": "r²SCAN", "starting_structure": "a calculated one from the Alexandria database"}, "ground_state": {"method": "r²SCAN", "program": "our DFT code", "energy_above_hull_meV_per_atom": 76, "magnetic_order": "none"}, "run_times": {"this_property": ["Our DFT code, r²SCAN single point with Bader charges (4 atoms, 2,560 k-points): 22 s on 4 vCPUs (AMD EPYC)."]}}